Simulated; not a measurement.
{"formula": "C7H6Cl4N2O2", "space_group": "Cc", "property": "effective masses", "method": {"name": "r²SCAN+rVV10 without spin–orbit coupling or phonons, as the bare bands' conductivity masses, averaged over each edge's carriers at 300 K", "program": "The DFT code and BoltzTraP2 26.3.1"}, "notes": ["A carrier's mass is the harmonic mean over directions.", "The distance to the next band is the least at one k-point, among the states within 0.1 eV of the edge.", "A density-of-states mass gives the effective density of states at 300 K, and can lie under the conductivity mass where a band isn't parabolic.", "Values are capped at 50 mₑ. A heavier mass is only rough, and the interpolation's noise can make it far too light.", "Coordinates of k are in the reciprocal axes of the conventional cell.", "The remaining notes are on the crystal's structure and ground state.", "In a crystal of molecules, the gap in r²SCAN+rVV10 was typically 35 to 45% narrower than by G₀W₀ in our tests."], "values": {"electron_mass_mₑ": 5.1, "electron_masses_by_direction_mₑ": {"along a": 2.2, "along c": 7.6, "along b": "over 50"}, "electron_density_of_states_mass_mₑ": 6.4, "effective_density_of_conduction_states_at_300_K_per_cm3": 4.1e+20, "conduction_bottom_at": "zone-boundary point k = (0.5, 0.5, 0)", "distance_to_the_next_conduction_band_eV": 0.0, "hole_mass_mₑ": 10, "hole_masses_by_direction_mₑ": {"at 27° from a": 5.3, "at 3° from [101]": 14, "along b": 32}, "hole_density_of_states_mass_mₑ": 9.1, "effective_density_of_valence_states_at_300_K_per_cm3": 6.9e+20, "valence_top_at": "near k = (0.52, 0, −0.33)", "distance_to_the_next_valence_band_eV": 0.0}, "structure": {"cell": {"a": 5.551, "b": 17.193, "c": 11.275, "beta": 92.46}, "sites": [["C", "4a", 0, 0.0972, 0], ["C", "4a", -0.0128, 0.3891, 0.9538], ["C", "4a", 0.0767, 0.3786, 0.0713], ["C", "4a", 0.112, 0.3606, 0.8614], ["C", "4a", 0.2913, 0.3411, 0.0919], ["C", "4a", 0.3317, 0.3205, 0.884], ["C", "4a", 0.3639, 0.3242, 0.4699], ["H", "4a", 0.0665, 0.2196, 0.518], ["H", "4a", 0.0443, 0.3667, 0.7705], ["H", "4a", 0.1122, 0.2423, 0.3207], ["H", "4a", 0.3722, 0.3314, 0.1798], ["H", "4a", 0.3187, 0.0802, 0.4372], ["H", "4a", 0.3965, 0.2923, 0.7135], ["O", "4a", 0.2798, 0.2894, 0.5568], ["O", "4a", 0.3604, 0.3041, 0.3648], ["N", "4a", 0.4126, 0.3138, -0.0011], ["N", "4a", 0.461, 0.2899, 0.7995], ["Cl", "4a", 0.3071, 0.1228, 0.0347], ["Cl", "4a", 0.3788, 0.4512, 0.6228], ["Cl", "4a", 0.4138, 0.0887, 0.688], ["Cl", "4a", 0.4866, 0.4668, 0.3764]], "relaxed_in": "r²SCAN+rVV10", "starting_structure": "a measured one from the Crystallography Open Database"}, "ground_state": {"method": "r²SCAN+rVV10", "program": "dft", "energy_above_hull_meV_per_atom": 207, "magnetic_order": "none"}, "notes_on_the_results": {"notes": ["Electrons, whose edge lies at the zone-boundary point k = (0.5, 0.5, 0): 2.22 mₑ along a, 7.62 along c and 100 along b, with a harmonic mean of 5.07. Their density-of-states mass, with all bands and valleys, is 6.44 mₑ. At the edge's own wavevector, the next band lies 0.06 eV higher. Among the states within 0.1 eV of the edge, that vertical distance falls to zero."], "on_the_method": {"known_error": "We have no test on crystals of molecules or on bands as narrow as its electrons' and holes', whose masses depend strongly on the functional, and whose real carriers often hop as small polarons."}}, "run_times": {"this_property": ["r²SCAN+rVV10 single point with band energies, 6 runs (42 atoms, 16 k-points): from 8 s (bands at 2 k-points) to 1.7 min (bands at 320 k-points) on 16 vCPUs (AMD EPYC), summing to 4.2 min.", "BoltzTraP2, band interpolation and Boltzmann transport (42 atoms, 4 bands, 241 irreducible k-points): 3 s on 4 vCPUs (Intel Xeon).", "Together these used 68 vCPU-minutes."]}}